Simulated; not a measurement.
{"formula": "InSn2Se3", "space_group": "Immm", "property": "Mössbauer parameters", "of": {"nucleus": "119Sn"}, "method": {"name": "r²SCAN+rVV10", "program": "dft", "known_error": "In our tests its isomer shifts missed 27 measured ones by 0.12 mm/s on average, and its splittings were typically a quarter off, and too large for tin(II)."}, "notes": ["The parameters are for atoms at rest. Velocities are for the γ ray of 23.87 keV. The splitting has the sign of eQVzz, for the excited level's tabulated quadrupole moment Q of −132 mb (Stone, IAEA, INDC(NDS)-0833, 2021).", "The isomer shift is against CaSnO₃ or SnO₂, from the density at the nucleus by a straight line that is fitted to the measured shifts of 27 sites. How well it ranks similar crystals hasn't been tested.", "Spin–orbit coupling is left out, which can move the gradients at and beside In and Sn. In our tests it moved some heavy elements' by next to nothing, and Bi's in Bi₂Se₃ by over half."], "values": {"sites": {"Sn": {"isomer_shift_mm_per_s": 3.63, "quadrupole_splitting_mm_per_s": 0.03, "Vzz_1e21_V_per_m2": -0.35, "asymmetry": 0.19, "Vzz_axis": "along b (towards a neighbouring Se)"}}}, "structure": {"cell": {"a": 4.202, "b": 5.906, "c": 12.655}, "sites": [["In", "2a", 0, 0, 0], ["Sn", "4i", 0, 0, 0.3319], ["Se", "2d", 0.5, 0, 0.5], ["Se", "4j", 0.5, 0, 0.1651]], "relaxed_in": "r²SCAN+rVV10", "starting_structure": "a calculated one from the Alexandria database"}, "ground_state": {"method": "r²SCAN+rVV10", "program": "dft", "energy_above_hull_meV_per_atom": 76, "magnetic_order": "none"}, "notes_on_the_results": {"notes": ["By Löwdin's projections, Sn's valence shell holds 1.86 s and 1.76 p electrons, of which the p orbital along the axis of Vzz holds 0.58 electrons, and the two across it 0.59 each on average. These counts move charge from anions to cations, so they compare only between sites with like neighbours, and to about 0.03 electron. In our tests an imbalance of under 0.2 electron followed the gradient poorly. In a few test crystals an s electron was worth about +3.6 mm/s of shift, and a p electron −0.4."]}, "run_times": {"this_property": ["r²SCAN+rVV10 single point with electric field gradients, 2 runs (6 atoms): 12 s (1,125 k-points) and 20 s (2,560 k-points) on 16 vCPUs (AMD EPYC).", "r²SCAN+rVV10 single point (6 atoms, 560 k-points): 23 s on 4 vCPUs (AMD EPYC).", "Together these used 10 vCPU-minutes."]}}